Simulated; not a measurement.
{"material": "amorphous Ge₀.₇Hf₀.₃O₂ on 4H-SiC", "family": "amorphous insulators on GaN and silicon carbide", "design": {"channel": "4H-SiC", "host": "Ge", "guest": "Hf", "share": 0.3, "nitrogen": 0}, "what": "one periodic stack of amorphous Ge₀.₇Hf₀.₃O₂ and 4H-SiC(0001), with two interfaces", "formula": "Hf10C120Ge24H24O80Si120", "method": "Quenched from the melt with the learned potential PET-MAD, and partly relaxed in r²SCAN with the channel's inner planes held. The barriers use this stack's line-up, HSE06 edges for the channel, and dielectric-dependent PBE0 edges for the vibrating glass. The channel is two mirrored halves, whose backs are capped with hydrogen and face each other across a gap.", "check_against_measurements": {"summary": "Barriers for holes were compared with 18 photoemission values from three groups, mostly of simple oxides on GaN. A change of insulator within one group's values was 0.63 eV off, against 1.03 eV for predicting no change, but among the metal oxides alone it was hardly better than predicting no change. Barriers for electrons failed the same check (1.6 eV off, no better than no change), and oxynitrides, the interface's own dipole and the other properties are unchecked.", "properties": {"barrier for holes": {"bar": "missed, with an error in a change of 0.63 eV, where 0.5 was allowed and predicting no change gives 1.03", "least_change_taken_as_resolved": "0.65 eV"}}, "failed": {"barrier for electrons": "an error in a change of 1.63 eV, against a bar of 0.50 and 1.60 for predicting no change"}}, "known_limit": "Against 12 measured cases on GaN and SiC, ten of this method's conduction edges were within about 0.8 eV, as often high as low. MgO's was about 3 eV too low, and that of an oxide of Al and Ti 1.5 eV too high. So a change in the barrier for electrons between insulators was no better than predicting none.", "caveats": ["By our own rule, a cell is partly crystallised if its cations' strongest Bragg peak is over half a perfect crystal's. Glassy ones have 0.15 to 0.4 of it, and some lie between.", "The hybrid's gaps of these glasses can miss those of real films by about 2 eV either way. Silica's is 9.9 eV against a measured 8.9 (Afanas'ev and Stesmans, 2000), and MgO's barriers on GaN are 2.3 eV for holes and 0.1 for electrons, against a measured 1.2 and 2.8 (Supardan and colleagues, 2019)."], "quench_ps": 14.4, "partly_crystallised": false, "strongest_bragg_peak_of_the_cations": 0.262, "barriers_ev": {"electrons": 0.313, "holes": 3.136}, "r2scan_gap_at_one_k_point_ev": 1.95, "largest_force_left_ev_angstrom": 0.106, "structure_from_learned_potential": {"lattice_angstrom": [[9.228, 5.328, 0.0], [-9.228, 5.328, 0.0], [0.0, 0.0, 45.549]], "sites_fractional": [["Si", 0.002, 0.5058, 0.6029], ["Si", 0.1628, 0.8324, 0.6027], ["Si", 0.9988, 0.0002, 0.6026], ["Si", 0.168, 0.338, 0.6028], ["Si", 0.337, 0.6683, 0.6026], ["Si", 0.3421, 0.171, 0.6042], ["Si", 0.5024, 0.5063, 0.6012], ["Si", 0.6624, 0.8345, 0.6012], ["Si", 0.4975, 0.9978, 0.5995], ["Si", 0.6709, 0.3344, 0.5999], ["Si", 0.8286, 0.6655, 0.6], ["Si", 0.8336, 0.1657, 0.6026], ["C", 0.1692, 0.6689, 0.5887], ["C", 0.3301, 0.0007, 0.5885], ["C", 0.1701, 0.169, 0.5904], ["C", 0.3329, 0.5005, 0.5878], ["C", 0.4981, 0.8325, 0.5864], ["C", 0.5028, 0.3369, 0.5882], ["C", 0.6662, 0.6706, 0.5867], ["C", 0.8334, 0.0008, 0.5883], ["C", 0.6686, 0.1657, 0.5873], ["C", 0.8358, 0.5019, 0.5871], ["C", 0.9982, 0.8343, 0.5882], ["C", 0.9991, 0.3352, 0.5894], ["Si", 0.1674, 0.6672, 0.547], ["Si", 0.332, 0.0, 0.5468], ["Si", 0.1678, 0.1672, 0.5475], ["Si", 0.3329, 0.4999, 0.5466], ["Si", 0.4993, 0.8326, 0.5459], ["Si", 0.4999, 0.3337, 0.5466], ["Si", 0.6665, 0.6675, 0.5459], ["Si", 0.8332, 0.0, 0.5466], ["Si", 0.6676, 0.1664, 0.5461], ["Si", 0.8341, 0.5003, 0.5461], ["Si", 0.9998, 0.8339, 0.5466], ["Si", 0.9996, 0.3337, 0.5471], ["C", 0.1667, 0.5, 0.5327], ["C", 0.3333, 0.8333, 0.5327], ["C", 0.1667, 1.0, 0.5327], ["C", 0.3333, 0.3333, 0.5327], ["C", 0.5, 0.6667, 0.5327], ["C", 0.5, 0.1667, 0.5327], ["C", 0.6667, 0.5, 0.5327], ["C", 0.8333, 0.8333, 0.5327], ["C", 0.6667, 1.0, 0.5327], ["C", 0.8333, 0.3333, 0.5327], ["C", 0.0, 0.6667, 0.5327], ["C", 0.0, 0.1667, 0.5327], ["Si", 0.1667, 0.5, 0.4911], ["Si", 0.3333, 0.8333, 0.4911], ["Si", 0.1667, 1.0, 0.4911], ["Si", 0.3333, 0.3333, 0.4911], ["Si", 0.5, 0.6667, 0.4911], ["Si", 0.5, 0.1667, 0.4911], ["Si", 0.6667, 0.5, 0.4911], ["Si", 0.8333, 0.8333, 0.4911], ["Si", 0.6667, 1.0, 0.4911], ["Si", 0.8333, 0.3333, 0.4911], ["Si", 0.0, 0.6667, 0.4911], ["Si", 0.0, 0.1667, 0.4911], ["C", 0.1667, 0.6667, 0.4772], ["C", 0.3333, 0.0, 0.4772], ["C", 0.1667, 0.1667, 0.4772], ["C", 0.3333, 0.5, 0.4772], ["C", 0.5, 0.8333, 0.4772], ["C", 0.5, 0.3333, 0.4772], ["C", 0.6667, 0.6667, 0.4772], ["C", 0.8333, 0.0, 0.4772], ["C", 0.6667, 0.1667, 0.4772], ["C", 0.8333, 0.5, 0.4772], ["C", 0.0, 0.8333, 0.4772], ["C", 0.0, 0.3333, 0.4772], ["Si", 0.1667, 0.6667, 0.4358], ["Si", 0.3333, 0.0, 0.4358], ["Si", 0.1667, 0.1667, 0.4358], ["Si", 0.3333, 0.5, 0.4358], ["Si", 0.5, 0.8333, 0.4358], ["Si", 0.5, 0.3333, 0.4358], ["Si", 0.6667, 0.6667, 0.4358], ["Si", 0.8333, 0.0, 0.4358], ["Si", 0.6667, 0.1667, 0.4358], ["Si", 0.8333, 0.5, 0.4358], ["Si", 0.0, 0.8333, 0.4358], ["Si", 0.0, 0.3333, 0.4358], ["C", 1.0, 0.5, 0.4221], ["C", 0.1667, 0.8333, 0.4221], ["C", 0.0, 0.0, 0.4221], ["C", 0.1667, 0.3333, 0.4221], ["C", 0.3333, 0.6667, 0.4221], ["C", 0.3333, 0.1667, 0.4221], ["C", 0.5, 0.5, 0.4221], ["C", 0.6667, 0.8333, 0.4221], ["C", 0.5, 1.0, 0.4221], ["C", 0.6667, 0.3333, 0.4221], ["C", 0.8333, 0.6667, 0.4221], ["C", 0.8333, 0.1667, 0.4221], ["Si", 1.0, 0.5, 0.3805], ["Si", 0.1667, 0.8333, 0.3805], ["Si", 0.0, 0.0, 0.3805], ["Si", 0.1667, 0.3333, 0.3805], ["Si", 0.3333, 0.6667, 0.3805], ["Si", 0.3333, 0.1667, 0.3805], ["Si", 0.5, 0.5, 0.3805], ["Si", 0.6667, 0.8333, 0.3805], ["Si", 0.5, 1.0, 0.3805], ["Si", 0.6667, 0.3333, 0.3805], ["Si", 0.8333, 0.6667, 0.3805], ["Si", 0.8333, 0.1667, 0.3805], ["C", 0.1667, 0.6667, 0.3667], ["C", 0.3333, 0.0, 0.3667], ["C", 0.1667, 0.1667, 0.3667], ["C", 0.3333, 0.5, 0.3667], ["C", 0.5, 0.8333, 0.3667], ["C", 0.5, 0.3333, 0.3667], ["C", 0.6667, 0.6667, 0.3667], ["C", 0.8333, 0.0, 0.3667], ["C", 0.6667, 0.1667, 0.3667], ["C", 0.8333, 0.5, 0.3667], ["C", 0.0, 0.8333, 0.3667], ["C", 0.0, 0.3333, 0.3667], ["H", 0.1667, 0.6667, 0.3432], ["H", 0.3333, 0.0, 0.3432], ["H", 0.1667, 0.1667, 0.3432], ["H", 0.3333, 0.5, 0.3432], ["H", 0.5, 0.8333, 0.3432], ["H", 0.5, 0.3333, 0.3432], ["H", 0.6667, 0.6667, 0.3432], ["H", 0.8333, 0.0, 0.3432], ["H", 0.6667, 0.1667, 0.3432], ["H", 0.8333, 0.5, 0.3432], ["H", 0.0, 0.8333, 0.3432], ["H", 0.0, 0.3333, 0.3432], ["Si", 0.9978, 0.5049, 0.9971], ["Si", 0.1678, 0.8408, 0.0022], ["Si", 0.9964, 0.9998, 0.0048], ["Si", 0.1608, 0.3297, 0.999], ["Si", 0.3326, 0.6667, 0.0003], ["Si", 0.3333, 0.1694, 0.0006], ["Si", 0.4998, 0.499, 0.9997], ["Si", 0.6633, 0.8324, 0.0008], ["Si", 0.4988, 0.0006, 0.9998], ["Si", 0.6635, 0.3344, 0.9997], ["Si", 0.836, 0.6739, 0.9997], ["Si", 0.8292, 0.1637, 0.9991], ["C", 0.1652, 0.6681, 0.0127], ["C", 0.336, 0.0045, 0.0144], ["C", 0.1664, 0.1683, 0.0146], ["C", 0.3307, 0.4981, 0.0126], ["C", 0.4968, 0.833, 0.0143], ["C", 0.4993, 0.3346, 0.0146], ["C", 0.6657, 0.6665, 0.0134], ["C", 0.8288, 0.0004, 0.0152], ["C", 0.6661, 0.1683, 0.0131], ["C", 0.8324, 0.5028, 0.0122], ["C", 0.9992, 0.8341, 0.0161], ["C", 0.9961, 0.3355, 0.0119], ["Si", 0.166, 0.6663, 0.0548], ["Si", 0.3343, 0.0011, 0.0555], ["Si", 0.1674, 0.1677, 0.0557], ["Si", 0.3328, 0.4994, 0.0548], ["Si", 0.4992, 0.8332, 0.0554], ["Si", 0.5001, 0.3336, 0.0555], ["Si", 0.6665, 0.6663, 0.055], ["Si", 0.832, 0.0003, 0.056], ["Si", 0.6668, 0.167, 0.0549], ["Si", 0.8334, 0.5004, 0.0545], ["Si", 0.9995, 0.8328, 0.0564], ["Si", 0.999, 0.334, 0.0544], ["C", 0.1667, 0.5, 0.069], ["C", 0.3333, 0.8333, 0.069], ["C", 0.1667, 1.0, 0.069], ["C", 0.3333, 0.3333, 0.069], ["C", 0.5, 0.6667, 0.069], ["C", 0.5, 0.1667, 0.069], ["C", 0.6667, 0.5, 0.069], ["C", 0.8333, 0.8333, 0.069], ["C", 0.6667, 1.0, 0.069], ["C", 0.8333, 0.3333, 0.069], ["C", 0.0, 0.6667, 0.069], ["C", 0.0, 0.1667, 0.069], ["Si", 0.1667, 0.5, 0.1106], ["Si", 0.3333, 0.8333, 0.1106], ["Si", 0.1667, 1.0, 0.1106], ["Si", 0.3333, 0.3333, 0.1106], ["Si", 0.5, 0.6667, 0.1106], ["Si", 0.5, 0.1667, 0.1106], ["Si", 0.6667, 0.5, 0.1106], ["Si", 0.8333, 0.8333, 0.1106], ["Si", 0.6667, 1.0, 0.1106], ["Si", 0.8333, 0.3333, 0.1106], ["Si", 0.0, 0.6667, 0.1106], ["Si", 0.0, 0.1667, 0.1106], ["C", 0.1667, 0.6667, 0.1244], ["C", 0.3333, 0.0, 0.1244], ["C", 0.1667, 0.1667, 0.1244], ["C", 0.3333, 0.5, 0.1244], ["C", 0.5, 0.8333, 0.1244], ["C", 0.5, 0.3333, 0.1244], ["C", 0.6667, 0.6667, 0.1244], ["C", 0.8333, 0.0, 0.1244], ["C", 0.6667, 0.1667, 0.1244], ["C", 0.8333, 0.5, 0.1244], ["C", 0.0, 0.8333, 0.1244], ["C", 0.0, 0.3333, 0.1244], ["Si", 0.1667, 0.6667, 0.1658], ["Si", 0.3333, 0.0, 0.1658], ["Si", 0.1667, 0.1667, 0.1658], ["Si", 0.3333, 0.5, 0.1658], ["Si", 0.5, 0.8333, 0.1658], ["Si", 0.5, 0.3333, 0.1658], ["Si", 0.6667, 0.6667, 0.1658], ["Si", 0.8333, 0.0, 0.1658], ["Si", 0.6667, 0.1667, 0.1658], ["Si", 0.8333, 0.5, 0.1658], ["Si", 0.0, 0.8333, 0.1658], ["Si", 0.0, 0.3333, 0.1658], ["C", 1.0, 0.5, 0.1795], ["C", 0.1667, 0.8333, 0.1795], ["C", 0.0, 0.0, 0.1795], ["C", 0.1667, 0.3333, 0.1795], ["C", 0.3333, 0.6667, 0.1795], ["C", 0.3333, 0.1667, 0.1795], ["C", 0.5, 0.5, 0.1795], ["C", 0.6667, 0.8333, 0.1795], ["C", 0.5, 1.0, 0.1795], ["C", 0.6667, 0.3333, 0.1795], ["C", 0.8333, 0.6667, 0.1795], ["C", 0.8333, 0.1667, 0.1795], ["Si", 1.0, 0.5, 0.2211], ["Si", 0.1667, 0.8333, 0.2211], ["Si", 0.0, 0.0, 0.2211], ["Si", 0.1667, 0.3333, 0.2211], ["Si", 0.3333, 0.6667, 0.2211], ["Si", 0.3333, 0.1667, 0.2211], ["Si", 0.5, 0.5, 0.2211], ["Si", 0.6667, 0.8333, 0.2211], ["Si", 0.5, 1.0, 0.2211], ["Si", 0.6667, 0.3333, 0.2211], ["Si", 0.8333, 0.6667, 0.2211], ["Si", 0.8333, 0.1667, 0.2211], ["C", 0.1667, 0.6667, 0.235], ["C", 0.3333, 0.0, 0.235], ["C", 0.1667, 0.1667, 0.235], ["C", 0.3333, 0.5, 0.235], ["C", 0.5, 0.8333, 0.235], ["C", 0.5, 0.3333, 0.235], ["C", 0.6667, 0.6667, 0.235], ["C", 0.8333, 0.0, 0.235], ["C", 0.6667, 0.1667, 0.235], ["C", 0.8333, 0.5, 0.235], ["C", 0.0, 0.8333, 0.235], ["C", 0.0, 0.3333, 0.235], ["H", 0.1667, 0.6667, 0.2584], ["H", 0.3333, 0.0, 0.2584], ["H", 0.1667, 0.1667, 0.2584], ["H", 0.3333, 0.5, 0.2584], ["H", 0.5, 0.8333, 0.2584], ["H", 0.5, 0.3333, 0.2584], ["H", 0.6667, 0.6667, 0.2584], ["H", 0.8333, 0.0, 0.2584], ["H", 0.6667, 0.1667, 0.2584], ["H", 0.8333, 0.5, 0.2584], ["H", 0.0, 0.8333, 0.2584], ["H", 0.0, 0.3333, 0.2584], ["O", 0.5709, 0.1368, 0.6843], ["O", 0.0939, 0.5009, 0.8551], ["O", 0.0074, 0.521, 0.6388], ["O", 0.5188, 0.8052, 0.6881], ["O", 0.4486, 0.0012, 0.7385], ["Ge", 0.4926, 0.6596, 0.6609], ["O", 0.4903, 0.1661, 0.8575], ["O", 0.1679, 0.7262, 0.6907], ["O", 0.8221, 0.1384, 0.9626], ["O", 0.5002, 0.4252, 0.8514], ["O", 0.4986, 0.9985, 0.6346], ["O", 0.3693, 0.5092, 0.6849], ["O", 0.8981, 0.9476, 0.7353], ["O", 0.6973, 0.6414, 0.7365], ["O", 0.372, 0.1825, 0.6404], ["O", 0.2415, 0.2153, 0.8745], ["Hf", 0.1004, 0.9361, 0.8824], ["Hf", 0.6172, 0.9915, 0.6668], ["Hf", 0.621, 0.9498, 0.9367], ["O", 0.5928, 0.8481, 0.7493], ["O", 0.0435, 0.7577, 0.9189], ["O", 0.9395, 0.4201, 0.8014], ["O", 0.1681, 0.8665, 0.9671], ["Ge", 0.6384, 0.4902, 0.757], ["O", 0.7989, 0.0036, 0.6869], ["Hf", 0.7931, 0.04, 0.8727], ["O", 0.3748, 0.8463, 0.8545], ["O", 0.3868, 0.5835, 0.8583], ["Ge", 0.4422, 0.0019, 0.8752], ["O", 0.6475, 0.3333, 0.9636], ["Ge", 0.4948, 0.3304, 0.9473], ["O", 0.2921, 0.6758, 0.7398], ["O", 0.7435, 0.212, 0.7546], ["O", 0.3498, 0.6642, 0.6382], ["O", 0.9735, 0.0302, 0.8612], ["O", 0.8226, 0.6567, 0.6355], ["O", 0.5834, 0.4039, 0.6803], ["Ge", 0.042, 0.6711, 0.6617], ["O", 0.6548, 0.8316, 0.9655], ["O", 0.5663, 0.3293, 0.7363], ["O", 0.0524, 0.9968, 0.9207], ["O", 0.5251, 0.487, 0.7852], ["O", 0.9912, 0.9997, 0.6389], ["Ge", 0.4281, 0.839, 0.7545], ["Hf", 0.7043, 0.816, 0.719], ["O", 0.1379, 0.3064, 0.9635], ["O", 0.7733, 0.4711, 0.7774], ["O", 0.2949, 0.9803, 0.8957], ["O", 0.2872, 0.5406, 0.8041], ["Hf", 0.0307, 0.1186, 0.7561], ["O", 0.991, 0.5356, 0.7422], ["O", 0.4994, 0.4863, 0.9634], ["Ge", 0.5367, 0.2453, 0.6608], ["Hf", 0.2787, 0.6998, 0.8233], ["Ge", 0.566, 0.1773, 0.751], ["O", 0.5073, 0.3136, 0.9101], ["O", 0.6819, 0.3304, 0.6354], ["Hf", 0.1874, 0.3976, 0.8801], ["O", 0.1814, 0.9428, 0.7779], ["O", 0.1541, 0.339, 0.6387], ["O", 0.4822, 0.1708, 0.7856], ["Ge", 0.9462, 0.098, 0.6631], ["O", 0.9885, 0.9925, 0.9691], ["O", 0.1424, 0.8228, 0.6385], ["O", 0.832, 0.1482, 0.6399], ["O", 0.8045, 0.9938, 0.9152], ["O", 0.8783, 0.7354, 0.8029], ["O", 0.2795, 0.2236, 0.811], ["O", 0.7894, 0.4854, 0.8425], ["O", 0.826, 0.2003, 0.8454], ["Ge", 0.3061, 0.1313, 0.7799], ["O", 0.6738, 0.6216, 0.8902], ["Ge", 0.9779, 0.3523, 0.8332], ["O", 0.6632, 0.6876, 0.6805], ["O", 0.6565, 0.8433, 0.8593], ["Ge", 0.5539, 0.6819, 0.8779], ["Ge", 0.0115, 0.5794, 0.9242], ["O", 0.3277, 0.4497, 0.9142], ["Ge", 0.9087, 0.3715, 0.7612], ["O", 0.9962, 0.5147, 0.9606], ["Ge", 0.8745, 0.5653, 0.809], ["Ge", 0.4316, 0.2757, 0.8743], ["Ge", 0.1927, 0.3881, 0.6763], ["Ge", 0.099, 0.1197, 0.831], ["O", 0.3855, 0.8333, 0.7918], ["O", 0.5986, 0.0302, 0.8951], ["O", 0.2414, 0.1908, 0.7515], ["Hf", 0.3933, 0.4453, 0.8166], ["O", 0.0184, 0.2939, 0.7591], ["O", 0.0872, 0.4402, 0.6969], ["O", 0.0904, 0.2014, 0.6874], ["O", 0.5072, 0.9982, 0.9641], ["O", 0.4947, 0.7411, 0.9123], ["O", 0.3343, 0.6684, 0.9639], ["Ge", 0.809, 0.5848, 0.8754], ["Ge", 0.7234, 0.5706, 0.6681], ["O", 0.168, 0.5693, 0.9115], ["O", 0.8607, 0.703, 0.964], ["Ge", 0.1401, 0.5983, 0.7175], ["O", 0.642, 0.8354, 0.6369], ["O", 0.9554, 0.75, 0.866], ["Hf", 0.9921, 0.1463, 0.9373], ["O", 0.0004, 0.049, 0.7982], ["O", 0.3422, 0.1842, 0.9644], ["O", 0.1508, 0.9757, 0.8362], ["O", 0.0822, 0.6928, 0.8138], ["O", 0.8546, 0.4899, 0.9023], ["Ge", 0.0647, 0.8514, 0.8066], ["O", 0.0094, 0.2561, 0.9004], ["Ge", 0.3325, 0.5999, 0.9298], ["O", 0.5153, 0.5297, 0.6365], ["O", 0.889, 0.6124, 0.685], ["O", 0.1178, 0.2986, 0.8362], ["Ge", 0.0187, 0.8572, 0.9485]]}, "structure_after_r2scan": {"lattice_angstrom": [[9.228, 5.328, 0.0], [-9.228, 5.328, 0.0], [0.0, 0.0, 45.549]], "sites_fractional": [["Si", 0.0023, 0.504, 0.6024], ["Si", 0.1631, 0.8307, 0.6026], ["Si", 0.9996, 0.9987, 0.602], ["Si", 0.1687, 0.3369, 0.6022], ["Si", 0.3374, 0.6673, 0.6023], ["Si", 0.3425, 0.1699, 0.6039], ["Si", 0.5031, 0.5052, 0.6009], ["Si", 0.6633, 0.8335, 0.6009], ["Si", 0.4986, 0.9972, 0.5996], ["Si", 0.6714, 0.3341, 0.5997], ["Si", 0.8293, 0.6646, 0.5998], ["Si", 0.8345, 0.1646, 0.6022], ["C", 0.1697, 0.6679, 0.5886], ["C", 0.3308, 0.9994, 0.5887], ["C", 0.1706, 0.1679, 0.5902], ["C", 0.3337, 0.4997, 0.5877], ["C", 0.4988, 0.8322, 0.5864], ["C", 0.5032, 0.3361, 0.5881], ["C", 0.6669, 0.6697, 0.5866], ["C", 0.8341, 0.9999, 0.5881], ["C", 0.669, 0.1654, 0.5874], ["C", 0.8363, 0.501, 0.587], ["C", 0.9989, 0.8331, 0.588], ["C", 0.9997, 0.334, 0.5892], ["Si", 0.1676, 0.667, 0.5469], ["Si", 0.332, 0.9996, 0.5468], ["Si", 0.1681, 0.1669, 0.5474], ["Si", 0.3331, 0.4998, 0.5465], ["Si", 0.4993, 0.8325, 0.5459], ["Si", 0.5, 0.3337, 0.5466], ["Si", 0.6666, 0.6674, 0.5459], ["Si", 0.8331, 0.9997, 0.5465], ["Si", 0.6678, 0.1663, 0.5462], ["Si", 0.8341, 0.5001, 0.546], ["Si", 0.9998, 0.8335, 0.5465], ["Si", 0.9995, 0.3335, 0.5469], ["C", 0.1667, 0.5, 0.5327], ["C", 0.3333, 0.8333, 0.5327], ["C", 0.1667, 1.0, 0.5327], ["C", 0.3333, 0.3333, 0.5327], ["C", 0.5, 0.6667, 0.5327], ["C", 0.5, 0.1667, 0.5327], ["C", 0.6667, 0.5, 0.5327], ["C", 0.8333, 0.8333, 0.5327], ["C", 0.6667, 1.0, 0.5327], ["C", 0.8333, 0.3333, 0.5327], ["C", 0.0, 0.6667, 0.5327], ["C", 0.0, 0.1667, 0.5327], ["Si", 0.1667, 0.5, 0.4911], ["Si", 0.3333, 0.8333, 0.4911], ["Si", 0.1667, 1.0, 0.4911], ["Si", 0.3333, 0.3333, 0.4911], ["Si", 0.5, 0.6667, 0.4911], ["Si", 0.5, 0.1667, 0.4911], ["Si", 0.6667, 0.5, 0.4911], ["Si", 0.8333, 0.8333, 0.4911], ["Si", 0.6667, 1.0, 0.4911], ["Si", 0.8333, 0.3333, 0.4911], ["Si", 0.0, 0.6667, 0.4911], ["Si", 0.0, 0.1667, 0.4911], ["C", 0.1667, 0.6667, 0.4772], ["C", 0.3333, 0.0, 0.4772], ["C", 0.1667, 0.1667, 0.4772], ["C", 0.3333, 0.5, 0.4772], ["C", 0.5, 0.8333, 0.4772], ["C", 0.5, 0.3333, 0.4772], ["C", 0.6667, 0.6667, 0.4772], ["C", 0.8333, 0.0, 0.4772], ["C", 0.6667, 0.1667, 0.4772], ["C", 0.8333, 0.5, 0.4772], ["C", 0.0, 0.8333, 0.4772], ["C", 0.0, 0.3333, 0.4772], ["Si", 0.1667, 0.6667, 0.4358], ["Si", 0.3333, 0.0, 0.4358], ["Si", 0.1667, 0.1667, 0.4358], ["Si", 0.3333, 0.5, 0.4358], ["Si", 0.5, 0.8333, 0.4358], ["Si", 0.5, 0.3333, 0.4358], ["Si", 0.6667, 0.6667, 0.4358], ["Si", 0.8333, 0.0, 0.4358], ["Si", 0.6667, 0.1667, 0.4358], ["Si", 0.8333, 0.5, 0.4358], ["Si", 0.0, 0.8333, 0.4358], ["Si", 0.0, 0.3333, 0.4358], ["C", 1.0, 0.5, 0.4221], ["C", 0.1667, 0.8333, 0.4221], ["C", 0.0, 0.0, 0.4221], ["C", 0.1667, 0.3333, 0.4221], ["C", 0.3333, 0.6667, 0.4221], ["C", 0.3333, 0.1667, 0.4221], ["C", 0.5, 0.5, 0.4221], ["C", 0.6667, 0.8333, 0.4221], ["C", 0.5, 1.0, 0.4221], ["C", 0.6667, 0.3333, 0.4221], ["C", 0.8333, 0.6667, 0.4221], ["C", 0.8333, 0.1667, 0.4221], ["Si", 1.0, 0.5, 0.3805], ["Si", 0.1667, 0.8333, 0.3805], ["Si", 0.0, 0.0, 0.3805], ["Si", 0.1667, 0.3333, 0.3805], ["Si", 0.3333, 0.6667, 0.3805], ["Si", 0.3333, 0.1667, 0.3805], ["Si", 0.5, 0.5, 0.3805], ["Si", 0.6667, 0.8333, 0.3805], ["Si", 0.5, 1.0, 0.3805], ["Si", 0.6667, 0.3333, 0.3805], ["Si", 0.8333, 0.6667, 0.3805], ["Si", 0.8333, 0.1667, 0.3805], ["C", 0.1667, 0.6667, 0.3667], ["C", 0.3333, 0.0, 0.3667], ["C", 0.1667, 0.1667, 0.3667], ["C", 0.3333, 0.5, 0.3667], ["C", 0.5, 0.8333, 0.3667], ["C", 0.5, 0.3333, 0.3667], ["C", 0.6667, 0.6667, 0.3667], ["C", 0.8333, 0.0, 0.3667], ["C", 0.6667, 0.1667, 0.3667], ["C", 0.8333, 0.5, 0.3667], ["C", 0.0, 0.8333, 0.3667], ["C", 0.0, 0.3333, 0.3667], ["H", 0.1667, 0.6667, 0.3432], ["H", 0.3333, 0.0, 0.3432], ["H", 0.1667, 0.1667, 0.3432], ["H", 0.3333, 0.5, 0.3432], ["H", 0.5, 0.8333, 0.3432], ["H", 0.5, 0.3333, 0.3432], ["H", 0.6667, 0.6667, 0.3432], ["H", 0.8333, 0.0, 0.3432], ["H", 0.6667, 0.1667, 0.3432], ["H", 0.8333, 0.5, 0.3432], ["H", 0.0, 0.8333, 0.3432], ["H", 0.0, 0.3333, 0.3432], ["Si", 0.9983, 0.5016, 0.9976], ["Si", 0.1683, 0.8378, 0.0019], ["Si", 0.997, 0.9974, 0.0045], ["Si", 0.1604, 0.3273, 0.9992], ["Si", 0.3329, 0.6647, 0.0004], ["Si", 0.3328, 0.1669, 0.0004], ["Si", 0.4993, 0.4969, 0.9996], ["Si", 0.6636, 0.8297, 0.0011], ["Si", 0.4994, 0.9986, 0.9996], ["Si", 0.6635, 0.3328, 0.9993], ["Si", 0.8358, 0.671, 0.9997], ["Si", 0.8298, 0.1615, 0.9989], ["C", 0.1656, 0.6661, 0.0127], ["C", 0.3359, 0.0022, 0.0141], ["C", 0.1662, 0.166, 0.0145], ["C", 0.3308, 0.4962, 0.0125], ["C", 0.4973, 0.8313, 0.0142], ["C", 0.4991, 0.3326, 0.0143], ["C", 0.6655, 0.6639, 0.0134], ["C", 0.8297, 0.9984, 0.0149], ["C", 0.6666, 0.1669, 0.0127], ["C", 0.8325, 0.5004, 0.0121], ["C", 0.9997, 0.8321, 0.0159], ["C", 0.9961, 0.3331, 0.0121], ["Si", 0.1662, 0.6661, 0.0549], ["Si", 0.3343, 0.0008, 0.0554], ["Si", 0.1673, 0.1671, 0.0557], ["Si", 0.3328, 0.499, 0.0548], ["Si", 0.4992, 0.833, 0.0554], ["Si", 0.4999, 0.3332, 0.0554], ["Si", 0.6664, 0.6657, 0.0551], ["Si", 0.8321, 0.9999, 0.0558], ["Si", 0.6669, 0.1669, 0.0547], ["Si", 0.8332, 0.4999, 0.0545], ["Si", 0.9996, 0.8325, 0.0563], ["Si", 0.9988, 0.3333, 0.0545], ["C", 0.1667, 0.5, 0.069], ["C", 0.3333, 0.8333, 0.069], ["C", 0.1667, 1.0, 0.069], ["C", 0.3333, 0.3333, 0.069], ["C", 0.5, 0.6667, 0.069], ["C", 0.5, 0.1667, 0.069], ["C", 0.6667, 0.5, 0.069], ["C", 0.8333, 0.8333, 0.069], ["C", 0.6667, 1.0, 0.069], ["C", 0.8333, 0.3333, 0.069], ["C", 0.0, 0.6667, 0.069], ["C", 0.0, 0.1667, 0.069], ["Si", 0.1667, 0.5, 0.1106], ["Si", 0.3333, 0.8333, 0.1106], ["Si", 0.1667, 1.0, 0.1106], ["Si", 0.3333, 0.3333, 0.1106], ["Si", 0.5, 0.6667, 0.1106], ["Si", 0.5, 0.1667, 0.1106], ["Si", 0.6667, 0.5, 0.1106], ["Si", 0.8333, 0.8333, 0.1106], ["Si", 0.6667, 1.0, 0.1106], ["Si", 0.8333, 0.3333, 0.1106], ["Si", 0.0, 0.6667, 0.1106], ["Si", 0.0, 0.1667, 0.1106], ["C", 0.1667, 0.6667, 0.1244], ["C", 0.3333, 0.0, 0.1244], ["C", 0.1667, 0.1667, 0.1244], ["C", 0.3333, 0.5, 0.1244], ["C", 0.5, 0.8333, 0.1244], ["C", 0.5, 0.3333, 0.1244], ["C", 0.6667, 0.6667, 0.1244], ["C", 0.8333, 0.0, 0.1244], ["C", 0.6667, 0.1667, 0.1244], ["C", 0.8333, 0.5, 0.1244], ["C", 0.0, 0.8333, 0.1244], ["C", 0.0, 0.3333, 0.1244], ["Si", 0.1667, 0.6667, 0.1658], ["Si", 0.3333, 0.0, 0.1658], ["Si", 0.1667, 0.1667, 0.1658], ["Si", 0.3333, 0.5, 0.1658], ["Si", 0.5, 0.8333, 0.1658], ["Si", 0.5, 0.3333, 0.1658], ["Si", 0.6667, 0.6667, 0.1658], ["Si", 0.8333, 0.0, 0.1658], ["Si", 0.6667, 0.1667, 0.1658], ["Si", 0.8333, 0.5, 0.1658], ["Si", 0.0, 0.8333, 0.1658], ["Si", 0.0, 0.3333, 0.1658], ["C", 1.0, 0.5, 0.1795], ["C", 0.1667, 0.8333, 0.1795], ["C", 0.0, 0.0, 0.1795], ["C", 0.1667, 0.3333, 0.1795], ["C", 0.3333, 0.6667, 0.1795], ["C", 0.3333, 0.1667, 0.1795], ["C", 0.5, 0.5, 0.1795], ["C", 0.6667, 0.8333, 0.1795], ["C", 0.5, 1.0, 0.1795], ["C", 0.6667, 0.3333, 0.1795], ["C", 0.8333, 0.6667, 0.1795], ["C", 0.8333, 0.1667, 0.1795], ["Si", 1.0, 0.5, 0.2211], ["Si", 0.1667, 0.8333, 0.2211], ["Si", 0.0, 0.0, 0.2211], ["Si", 0.1667, 0.3333, 0.2211], ["Si", 0.3333, 0.6667, 0.2211], ["Si", 0.3333, 0.1667, 0.2211], ["Si", 0.5, 0.5, 0.2211], ["Si", 0.6667, 0.8333, 0.2211], ["Si", 0.5, 1.0, 0.2211], ["Si", 0.6667, 0.3333, 0.2211], ["Si", 0.8333, 0.6667, 0.2211], ["Si", 0.8333, 0.1667, 0.2211], ["C", 0.1667, 0.6667, 0.235], ["C", 0.3333, 0.0, 0.235], ["C", 0.1667, 0.1667, 0.235], ["C", 0.3333, 0.5, 0.235], ["C", 0.5, 0.8333, 0.235], ["C", 0.5, 0.3333, 0.235], ["C", 0.6667, 0.6667, 0.235], ["C", 0.8333, 0.0, 0.235], ["C", 0.6667, 0.1667, 0.235], ["C", 0.8333, 0.5, 0.235], ["C", 0.0, 0.8333, 0.235], ["C", 0.0, 0.3333, 0.235], ["H", 0.1667, 0.6667, 0.2584], ["H", 0.3333, 0.0, 0.2584], ["H", 0.1667, 0.1667, 0.2584], ["H", 0.3333, 0.5, 0.2584], ["H", 0.5, 0.8333, 0.2584], ["H", 0.5, 0.3333, 0.2584], ["H", 0.6667, 0.6667, 0.2584], ["H", 0.8333, 0.0, 0.2584], ["H", 0.6667, 0.1667, 0.2584], ["H", 0.8333, 0.5, 0.2584], ["H", 0.0, 0.8333, 0.2584], ["H", 0.0, 0.3333, 0.2584], ["O", 0.5784, 0.1398, 0.6839], ["O", 0.0918, 0.4895, 0.8559], ["O", 0.0072, 0.5165, 0.6385], ["O", 0.5242, 0.8047, 0.688], ["O", 0.4585, 0.0013, 0.7348], ["Ge", 0.4945, 0.6593, 0.6603], ["O", 0.492, 0.1456, 0.8575], ["O", 0.1655, 0.7162, 0.6905], ["O", 0.8239, 0.1345, 0.9622], ["O", 0.5266, 0.4101, 0.8488], ["O", 0.5029, 0.9986, 0.6348], ["O", 0.371, 0.5097, 0.6845], ["O", 0.9075, 0.9423, 0.7357], ["O", 0.7069, 0.6407, 0.7368], ["O", 0.3731, 0.1805, 0.6401], ["O", 0.254, 0.2132, 0.8709], ["Hf", 0.098, 0.9098, 0.8829], ["Hf", 0.6223, 0.9916, 0.6666], ["Hf", 0.6255, 0.9456, 0.9376], ["O", 0.6018, 0.8476, 0.7477], ["O", 0.0379, 0.7417, 0.9191], ["O", 0.9498, 0.4125, 0.8015], ["O", 0.1676, 0.8586, 0.9666], ["Ge", 0.6501, 0.489, 0.7571], ["O", 0.805, 0.9996, 0.6868], ["Hf", 0.8034, 0.0259, 0.8735], ["O", 0.3905, 0.832, 0.8508], ["O", 0.4021, 0.5529, 0.862], ["Ge", 0.4438, 0.9787, 0.874], ["O", 0.6467, 0.3327, 0.9632], ["Ge", 0.4925, 0.3263, 0.947], ["O", 0.2995, 0.6706, 0.7378], ["O", 0.7506, 0.2066, 0.7537], ["O", 0.3516, 0.6637, 0.6381], ["O", 0.9837, 0.017, 0.8626], ["O", 0.8238, 0.656, 0.6353], ["O", 0.5814, 0.401, 0.6802], ["Ge", 0.041, 0.6658, 0.6611], ["O", 0.655, 0.8252, 0.9657], ["O", 0.5781, 0.33, 0.7357], ["O", 0.0569, 0.9859, 0.9202], ["O", 0.5322, 0.4816, 0.7848], ["O", 0.9917, 0.9948, 0.6383], ["Ge", 0.4364, 0.8383, 0.7504], ["Hf", 0.7131, 0.8127, 0.7179], ["O", 0.1369, 0.303, 0.9637], ["O", 0.7843, 0.4701, 0.7775], ["O", 0.2915, 0.9437, 0.894], ["O", 0.3099, 0.5499, 0.8071], ["Hf", 0.0373, 0.101, 0.759], ["O", 0.0019, 0.5222, 0.7431], ["O", 0.4966, 0.483, 0.9629], ["Ge", 0.5372, 0.2435, 0.6605], ["Hf", 0.2802, 0.7075, 0.8179], ["Ge", 0.5746, 0.1745, 0.7491], ["O", 0.5007, 0.295, 0.91], ["O", 0.6826, 0.3329, 0.6354], ["Hf", 0.1922, 0.3967, 0.8801], ["O", 0.1817, 0.936, 0.7784], ["O", 0.1549, 0.3375, 0.638], ["O", 0.4896, 0.1609, 0.7839], ["Ge", 0.9498, 0.0945, 0.6624], ["O", 0.9906, 0.9876, 0.9685], ["O", 0.1419, 0.8187, 0.6385], ["O", 0.8336, 0.145, 0.6399], ["O", 0.8094, 0.9871, 0.9163], ["O", 0.8689, 0.7256, 0.805], ["O", 0.2921, 0.2203, 0.811], ["O", 0.8035, 0.4694, 0.8424], ["O", 0.8307, 0.1806, 0.8449], ["Ge", 0.3136, 0.1228, 0.7799], ["O", 0.6804, 0.5956, 0.8924], ["Ge", 0.9782, 0.3403, 0.834], ["O", 0.6654, 0.684, 0.6802], ["O", 0.6723, 0.8227, 0.8618], ["Ge", 0.5661, 0.6641, 0.881], ["Ge", 0.0175, 0.568, 0.9247], ["O", 0.3196, 0.4272, 0.9161], ["Ge", 0.9176, 0.3594, 0.7622], ["O", 0.9976, 0.506, 0.961], ["Ge", 0.8827, 0.5631, 0.8093], ["Ge", 0.4444, 0.2662, 0.8729], ["Ge", 0.1972, 0.3828, 0.6754], ["Ge", 0.1265, 0.121, 0.8356], ["O", 0.391, 0.8384, 0.7873], ["O", 0.5981, 0.0075, 0.8943], ["O", 0.2477, 0.1833, 0.7517], ["Hf", 0.4093, 0.4426, 0.8177], ["O", 0.0194, 0.2721, 0.7622], ["O", 0.0884, 0.4295, 0.6965], ["O", 0.0981, 0.196, 0.6859], ["O", 0.509, 0.9946, 0.9638], ["O", 0.5013, 0.7211, 0.9139], ["O", 0.3356, 0.6646, 0.9639], ["Ge", 0.8137, 0.562, 0.8757], ["Ge", 0.7227, 0.5652, 0.6672], ["O", 0.1758, 0.5607, 0.9123], ["O", 0.8593, 0.6974, 0.9639], ["Ge", 0.1433, 0.5884, 0.7166], ["O", 0.6435, 0.8333, 0.6368], ["O", 0.9541, 0.7294, 0.8654], ["Hf", 0.9972, 0.1404, 0.9375], ["O", 0.0168, 0.0269, 0.8022], ["O", 0.3406, 0.1806, 0.9641], ["O", 0.1623, 0.9638, 0.8379], ["O", 0.0803, 0.6939, 0.8112], ["O", 0.8645, 0.4705, 0.9021], ["Ge", 0.0524, 0.8594, 0.8067], ["O", 0.0145, 0.2402, 0.899], ["Ge", 0.3382, 0.5826, 0.9318], ["O", 0.517, 0.5287, 0.6363], ["O", 0.8881, 0.607, 0.6844], ["O", 0.1233, 0.2919, 0.8361], ["Ge", 0.0176, 0.8481, 0.9485]]}, "definitions": "The barrier for holes is the channel's valence edge less the insulator's, and that for electrons is the insulator's conduction edge less the channel's. By our own rule, the glass's valence edge passes over one filled level for every 20 anions, which in oxides usually puts it 0.2 to 0.7 eV under the highest, and with nitrogen can put it further. Its conduction edge passes over up to as many empty levels that are spread over fewer than ten atoms.", "run_times": ["r²SCAN and HSE06 on the channel's crystal (8 atoms): 8 s on 16 vCPUs (Intel Xeon).", "melt, quench and vibrations of the glass with PET-MAD, 6 runs (111 atoms): 2,242 to 2,909 s each on 4 vCPUs (AMD EPYC).", "r²SCAN relaxation of the glass in the DFT code, 6 runs (111 atoms): 162 to 898 s each on 16 vCPUs (AMD EPYC).", "levels of the glass in the DFT code, once with HSE06 and twice with dielectric-dependent PBE0, 6 runs (111 atoms): 508 to 974 s each on 16 vCPUs (AMD EPYC).", "melt and quench of the insulator on the channel with PET-MAD, 10 runs (282 atoms): 1,278 to 1,921 s each on 16 vCPUs (AMD EPYC).", "r²SCAN relaxation of the stack in the DFT code, 10 runs (378 atoms): 232 to 785 s each on 16 vCPUs (Intel Xeon)."]}